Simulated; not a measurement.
{"formula": "FeGeS", "space_group": "P2_1/c", "property": "refractive index and optical absorption", "method": {"name": "r²SCAN by independent particles, moved to HSE06's gap, without excitons, local fields, phonons or spin–orbit coupling", "program": "dft"}, "notes": ["The onsets share the error of HSE06's gap. In our tests on eight compounds of Cr, Fe, Co or Ni without moments, HSE06's gap was always wider than the measured one, by 0.5 to 2.3 eV, about as much as it lay above plain r²SCAN's.", "Coordinates of k are in the reciprocal axes of the conventional cell."], "caution": "Some of these results are doubtful; see the notes after them.", "values": {"refractive_index_at_long_wavelengths": 4.03, "electronic_permittivity": 16.2, "refractive_index_at_589_nm": 5.02, "refractive_index_at_589_nm_by_polarisation": {"at 12° from a": 4.62, "along b": 5.27, "at 41° from c": 5.16}, "birefringence_at_long_wavelengths": 0.249, "birefringence_at_589_nm": 0.652, "abbe_number": null, "onset_of_direct_absorption_at_1_per_μm_eV": 1.54, "onset_above_band_gap_eV": 0.1, "onset_of_direct_absorption_at_10_per_μm_eV": 1.79, "direct_absorption_at_589_nm_per_μm": 22, "efficiency_of_an_ideal_solar_cell_0.5_μm_thick_by_direct_absorption_percent": 29.0}, "structure": {"cell": {"a": 5.644, "b": 5.826, "c": 5.816, "beta": 118.6}, "sites": [["Fe", "4e", 0.2299, 0.0118, 0.4905], ["Ge", "4e", 0.3398, 0.6491, 0.6786], ["S", "4e", 0.1583, 0.1249, 0.8181]], "relaxed_in": "r²SCAN", "starting_structure": "a calculated one from the Alexandria database"}, "ground_state": {"method": "r²SCAN", "program": "dft", "energy_above_hull_meV_per_atom": 185, "magnetic_order": "none"}, "notes_on_the_results": {"notes": ["The shift to HSE06's gap, of 0.86 eV, is probably set by d or f levels. It would then be false for the other transitions, and this spectrum far from the real one.", "Every transition is moved up by 0.86 eV, which makes the least direct gap 1.49 eV, as in HSE06. The band gap in HSE06 is 1.45 eV, and without phonons nothing is absorbed between the two.", "The transition across r²SCAN's least direct gap, at a point near k = (0.57, 0, −0.28), is forbidden or nearly so: its Kane energy 2|p|²/m is under 0.01 eV. The first transition at that point whose mean Kane energy is 1 eV or more lies 1.89 eV higher.", "Some polarisation reaches 1 per μm at 1.52 eV, and at 1.70 eV all of them do, a spread of 0.18 eV. The first polarisation lies along b and the last at 17° from c, 90° apart.", "Up to 8 eV, the mean ε₂, smoothed, has a peak of 20 at 3.8 eV.", "Light of 589 nm lies above the direct gap, so the index there is the real part of a complex one, which we haven't tested and which can change fast with the wavelength. The mean index doesn't rise from 656 nm to 486, where it is 4.84 and 4.58, so it has no Abbe number.", "Sunlight (AM1.5G) offers 31.0 mA/cm² above the band gap of 1.45 eV, of which a film 500 nm thick on a mirror, with no reflection at its front, absorbs 27.4. With only the radiative loss of a perfect absorber with that gap, a film's efficiency would be 29.0%. That is as uncertain as the absorption near the edge.", "The shift exceeds the gap that it corrects, so the strength of the absorption near the edge is uncertain.", "If this gap lies between the filled and the empty d levels of Fe, HSE06 may overstate it, since in pyrite it sets such levels over 1 eV farther apart than GW does (Zhang and Jiang, 2021, Front. Chem. 9, 747972). The onsets would then be too high, and the index too low.", "The remaining notes are on the crystal's structure and ground state.", "At its size, the gap in r²SCAN is typically 20 to 40% too narrow, by our tests, and can be under half the real one."], "on_the_method": {"known_error": "In our test on pyrite, in which so large a shift was set by d levels, this method put the edge of absorption over 1 eV too high."}}, "run_times": {"this_property": ["HSE06 single point with band energies (12 atoms, 90 k-points, bands at 13 k-points): 42 s on 16 vCPUs (AMD EPYC).", "r²SCAN single point with independent-particle optics, 2 runs (12 atoms, 180 k-points): 32 s (1 k-point for the optics, 36 empty bands) and 10 min (57 empty bands) on 4 vCPUs (AMD EPYC).", "Together these used 55 vCPU-minutes."]}}